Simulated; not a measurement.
{"material": "amorphous SiO₂/largely crystalline HfO₂ with an oxide layer of 50% Ga and 50% Gd", "family": "dipole layers between amorphous silica and largely crystalline hafnia", "design": {"dopant": "Ga", "codopant": "Gd", "share": 50}, "added_cations_1e14_per_cm2": {"Ga": 3.63, "Gd": 3.63}, "method": "Learned potentials made this structure. NEP89 quenched the two films, and PET-MAD relaxed them, and then, with every mass set to 25 u, melted the middle of the stack at 5000 K, held it at 3200 K for 4.5 ps, cooled it to 1400 K in 9 ps and then to 100 K, and relaxed it. r²SCAN in VASP at 420 eV (PAW, Γ point, dipole correction) then relaxed it for up to 12 steps, towards 0.12 eV/Å. Atoms tagged 0 stayed where the potentials put them, and those tagged 2 moved as one body. A threshold shift is the vacuum step of a blank, which is the same stack with a layer of HfO₂, less this stack's. The learned potential is poor for open 4f shells, so it melted Y in place of Gd, and only the DFT relaxation tells the two apart. There Gd is trivalent, with its 4f electrons held in the core, so their levels are left out of the gap. Our DFT code has no PAW file of Eu, Gd or Yb with 4f in the core, so VASP calculated these cells. The undoped ones are our DFT code's.", "check_against_measurements": "This method missed its check: for six elements, differences between mean shifts were 0.32 V off, where 0.25 was allowed and predicting no change gives 0.44. That supports a large change's direction, and not its size. The other quantities are unchecked. No measured shift was compared for Ga. Measured with Gd alone, in other stacks: about −0.35 V from a cap of unknown dose, though +0.11 V without the gate's silicon overlayer (Caraveo-Frescas et al., Applied Physics Letters, 2012).", "limits": "There is no silicon channel, gate metal or fixed charge, and the layer was put at the interface by hand. The potentials have no explicit long-range electrostatics. PET-MAD's energies favour large dipoles more than r²SCAN's do, so it probably exaggerates differences between layers. The slab's free faces can set its gap. The melt's height is fixed by an assumed volume for each oxide, which the added thickness mostly repeats.", "note": "This is one small glass. Its step scatters from glass to glass by 0.6 to 1.2 V, depending on the layer, so only the mean of many is a prediction. A state's shares are of its weight inside VASP's PAW spheres, and another division would give other shares.", "zero_of_the_shifts": "The blank only adds HfO₂ to HfO₂, which should shift nothing, yet its vacuum step lies 0.26 ± 0.05 V from that of the stack with no layer, for an unknown cause. So the zero of these shifts is unsure by about that much, and those from the blank were mostly more negative than the measured ones. This layer's mean shift is negative from the blank and positive from the stack with no layer, so the calculation doesn't show which way it moves a threshold.", "threshold_shift_of_all_cells_V": {"mean": -0.247, "standard_error": 0.072, "cells": 127, "mean_from_the_stack_with_no_layer": 0.017}, "r2SCAN": {"vacuum_step_hafnia_less_silica_eV": 0.765, "slab_gap_eV": 2.897, "highest_filled_state_shares": {"O": 0.94, "Si": 0.0, "Hf": 0.06, "Ga": 0.0, "Gd": 0.0}, "lowest_empty_state_shares": {"O": 0.27, "Si": 0.05, "Hf": 0.21, "Ga": 0.08, "Gd": 0.4}, "threshold_shift_V": -2.353, "largest_force_left_eV_per_angstrom": 0.166, "dopants": {"Ga": {"effective_coordination_number": 3.9, "oxygen_bond_angstrom": 1.855, "share_of_its_oxygens_on_Si": 0.31, "share_of_its_oxygens_on_Hf": 0.69}, "Gd": {"effective_coordination_number": 4.94, "oxygen_bond_angstrom": 2.311, "share_of_its_oxygens_on_Si": 0.56, "share_of_its_oxygens_on_Hf": 0.5}}, "Si_O_Si_bridges": 40, "oxygens_on_one_Si": 16, "O_O_bonds": 0}, "structure_from_the_learned_potentials": {"cell_angstrom": [10.5, 10.5, 29.0], "elements": "O Si O O Si O O O O O O O Si Si O O Si Si O O Si O O O O O O Si Si O Si Si O Si Si Si O Si O O O Si Si O O O O O Si Si O O Si Si O O O O O O Si O O O O Si O O O O Si O O O O Hf O O Hf O O O O O O O Hf O O O O O O Hf O O O O Hf O O O Hf Hf O O Hf Hf O O O O O O O O Hf O Hf O Hf Hf O Hf O Hf O Hf O Hf Hf O Hf O O Hf O Hf Hf O O Hf O Hf Ga O Gd O O Ga O O Ga Gd O O O Gd O Gd O Ga O O", "tags": "11101010001001110000010010011111101100010101111100010010000101001011001012222211221111222121212211221211112221111112122212222121211121212221121111111111111111111111", "positions_angstrom": [[10.184, 3.998, 9.968], [1.782, 6.789, 11.161], [0.288, 1.657, 11.168], [10.174, 3.996, 5.387], [5.029, 0.126, 11.212], [6.128, 1.006, 5.865], [7.916, 1.231, 9.977], [4.032, 7.667, 8.488], [0.287, 7.834, 7.703], [8.171, 8.088, 8.052], [5.497, 7.43, 17.007], [9.475, 1.37, 5.778], [5.433, 10.312, 6.759], [2.962, 4.421, 9.622], [9.643, 8.711, 10.059], [6.304, 2.444, 15.568], [9.619, 8.668, 8.453], [2.504, 10.096, 7.021], [2.319, 4.42, 5.765], [2.261, 8.677, 6.219], [0.765, 8.012, 6.158], [7.246, 6.738, 10.29], [1.303, 0.606, 6.648], [10.314, 9.224, 5.548], [4.501, 9.726, 17.653], [5.412, 8.695, 6.442], [7.575, 3.194, 5.689], [0.8, 3.174, 10.845], [9.146, 4.76, 13.802], [4.242, 4.774, 10.538], [7.361, 5.489, 11.374], [1.25, 7.992, 17.796], [4.628, 3.488, 12.806], [4.936, 7.294, 7.184], [5.248, 4.442, 11.723], [0.237, 0.727, 12.493], [6.409, 2.52, 7.991], [6.594, 1.3, 9.052], [6.242, 6.45, 7.631], [0.51, 9.656, 12.086], [8.523, 5.543, 8.611], [9.968, 8.451, 11.622], [10.264, 0.127, 6.432], [8.7, 8.352, 12.614], [2.164, 3.054, 9.948], [2.579, 6.864, 12.561], [6.68, 4.076, 10.943], [6.012, 5.899, 12.334], [9.132, 2.937, 6.095], [0.816, 5.0, 6.019], [6.099, 10.469, 8.242], [1.953, 5.627, 10.055], [6.217, 2.586, 6.366], [9.75, 4.507, 8.485], [1.191, 3.869, 12.237], [9.269, 3.171, 7.7], [0.504, 5.069, 7.617], [4.152, 6.164, 6.308], [0.719, 6.55, 5.455], [2.135, 8.118, 10.341], [3.755, 4.588, 6.538], [5.373, 1.357, 10.223], [2.544, 9.824, 8.613], [3.454, 4.271, 8.102], [0.236, 7.011, 11.665], [7.463, 6.754, 8.624], [4.378, 9.329, 10.51], [6.457, 10.028, 11.806], [3.888, 0.28, 6.618], [4.923, 3.544, 6.04], [3.305, 8.721, 9.468], [9.679, 10.195, 7.895], [4.275, 2.045, 17.861], [2.558, 2.535, 21.593], [10.332, 2.527, 21.788], [3.962, 7.777, 22.083], [2.59, 0.778, 23.544], [7.841, 0.779, 23.544], [8.111, 1.705, 14.838], [6.472, 8.203, 19.642], [10.326, 6.024, 21.792], [7.836, 4.278, 23.559], [6.596, 0.856, 19.494], [9.457, 3.179, 14.118], [3.632, 5.144, 17.509], [5.421, 5.217, 15.618], [9.208, 4.274, 22.083], [2.586, 4.276, 23.554], [0.151, 0.772, 23.603], [1.346, 1.093, 13.629], [2.549, 6.021, 21.596], [10.213, 7.806, 17.247], [7.799, 6.022, 21.598], [9.617, 6.395, 19.064], [7.808, 2.538, 21.598], [10.332, 9.522, 21.784], [7.538, 9.465, 17.305], [3.792, 7.448, 19.717], [1.299, 2.526, 23.176], [7.838, 7.775, 23.549], [9.381, 0.502, 19.464], [5.397, 7.782, 23.613], [4.998, 1.872, 14.007], [5.816, 9.409, 16.013], [1.528, 9.478, 18.34], [9.254, 4.508, 19.778], [3.962, 4.278, 22.083], [6.55, 2.53, 23.18], [5.078, 9.526, 21.791], [7.181, 10.342, 14.766], [3.616, 2.885, 15.174], [4.381, 0.202, 15.104], [9.118, 7.995, 19.92], [9.59, 0.58, 15.929], [8.984, 2.791, 17.307], [0.147, 7.775, 23.608], [4.812, 3.531, 16.678], [5.402, 0.778, 23.606], [9.214, 7.773, 22.08], [5.394, 4.278, 23.612], [7.711, 9.686, 19.392], [3.967, 0.78, 22.079], [2.586, 7.775, 23.55], [6.546, 6.027, 23.183], [5.083, 2.53, 21.79], [5.352, 2.315, 19.613], [5.075, 6.03, 21.797], [2.985, 0.461, 18.341], [2.556, 9.525, 21.595], [3.836, 6.555, 15.865], [7.043, 6.201, 16.191], [6.913, 1.976, 13.118], [1.298, 9.522, 23.175], [1.483, 1.663, 17.774], [7.808, 9.525, 21.596], [10.087, 1.241, 17.804], [0.144, 4.274, 23.609], [9.218, 0.774, 22.078], [6.548, 9.527, 23.177], [3.87, 0.894, 20.005], [7.316, 7.84, 15.098], [1.294, 6.022, 23.18], [4.06, 4.159, 19.986], [3.019, 5.712, 19.387], [7.724, 0.99, 11.776], [8.654, 5.229, 12.287], [1.544, 3.504, 14.245], [2.508, 7.615, 16.871], [2.503, 5.52, 14.848], [5.032, 8.246, 18.67], [0.989, 8.437, 14.571], [9.158, 0.742, 12.98], [1.339, 6.734, 13.977], [9.225, 8.991, 15.539], [7.999, 5.206, 14.816], [8.232, 5.736, 17.719], [4.602, 8.146, 14.591], [6.594, 8.145, 13.017], [1.166, 6.641, 18.875], [2.779, 9.699, 13.912], [4.136, 0.547, 12.503], [8.123, 3.906, 18.444], [6.313, 3.659, 18.297], [0.049, 5.448, 14.201]]}, "structure_after_r2SCAN": {"cell_angstrom": [10.5, 10.5, 29.0], "elements": "O Si O O Si O O O O O O O Si Si O O Si Si O O Si O O O O O O Si Si O Si Si O Si Si Si O Si O O O Si Si O O O O O Si Si O O Si Si O O O O O O Si O O O O Si O O O O Si O O O O Hf O O Hf O O O O O O O Hf O O O O O O Hf O O O O Hf O O O Hf Hf O O Hf Hf O O O O O O O O Hf O Hf O Hf Hf O Hf O Hf O Hf O Hf Hf O Hf O O Hf O Hf Hf O O Hf O Hf Ga O Gd O O Ga O O Ga Gd O O O Gd O Gd O Ga O O", "tags": "11101010001001110000010010011111101100010101111100010010000101001011001012222211221111222121212211221211112221111112122212222121211121212221121111111111111111111111", "positions_angstrom": [[10.162, 4.004, 9.959], [1.734, 6.764, 11.081], [0.196, 1.67, 11.148], [10.174, 3.996, 5.387], [5.002, 0.124, 11.161], [6.128, 1.006, 5.865], [7.898, 1.24, 9.981], [4.032, 7.667, 8.488], [0.287, 7.834, 7.703], [8.171, 8.088, 8.052], [5.299, 7.47, 16.8], [9.475, 1.37, 5.778], [5.433, 10.312, 6.759], [2.918, 4.403, 9.607], [9.599, 8.675, 10.048], [6.169, 2.555, 15.506], [9.619, 8.668, 8.453], [2.504, 10.096, 7.021], [2.319, 4.42, 5.765], [2.261, 8.677, 6.219], [0.765, 8.012, 6.158], [7.201, 6.722, 10.275], [1.303, 0.606, 6.648], [10.314, 9.224, 5.548], [4.193, 9.701, 17.449], [5.412, 8.695, 6.442], [7.575, 3.194, 5.689], [0.757, 3.168, 10.845], [9.023, 4.742, 13.738], [4.174, 4.79, 10.526], [7.306, 5.414, 11.303], [0.919, 8.015, 17.429], [4.587, 3.334, 12.677], [4.936, 7.294, 7.184], [5.206, 4.342, 11.657], [0.143, 0.715, 12.454], [6.409, 2.52, 7.991], [6.594, 1.3, 9.052], [6.242, 6.45, 7.631], [0.45, 9.657, 12.007], [8.523, 5.543, 8.611], [9.92, 8.426, 11.608], [10.264, 0.127, 6.432], [8.652, 8.32, 12.607], [2.118, 3.036, 9.933], [2.56, 6.833, 12.453], [6.619, 4.03, 10.805], [5.956, 5.792, 12.272], [9.132, 2.937, 6.095], [0.816, 5.0, 6.019], [6.099, 10.469, 8.242], [1.891, 5.614, 9.968], [6.217, 2.586, 6.366], [9.75, 4.507, 8.485], [1.142, 3.87, 12.227], [9.269, 3.171, 7.7], [0.504, 5.069, 7.617], [4.152, 6.164, 6.308], [0.719, 6.55, 5.455], [2.065, 8.1, 10.266], [3.755, 4.588, 6.538], [5.319, 1.353, 10.162], [2.544, 9.824, 8.613], [3.454, 4.271, 8.102], [0.196, 6.984, 11.624], [7.463, 6.754, 8.624], [4.353, 9.281, 10.517], [6.442, 10.04, 11.714], [3.888, 0.28, 6.618], [4.923, 3.544, 6.04], [3.28, 8.703, 9.464], [9.679, 10.195, 7.895], [4.022, 2.075, 17.611], [2.201, 2.478, 21.28], [9.975, 2.47, 21.475], [3.605, 7.719, 21.77], [2.233, 0.721, 23.231], [7.485, 0.722, 23.232], [7.999, 1.749, 14.914], [6.251, 8.078, 19.365], [9.969, 5.966, 21.48], [7.479, 4.22, 23.246], [6.242, 0.764, 19.286], [9.318, 3.176, 14.11], [3.439, 5.219, 17.286], [5.289, 5.283, 15.466], [8.852, 4.216, 21.771], [2.229, 4.218, 23.241], [-0.206, 0.715, 23.29], [1.248, 1.079, 13.58], [2.192, 5.964, 21.283], [9.918, 7.721, 16.838], [7.442, 5.964, 21.285], [9.38, 6.294, 18.841], [7.452, 2.48, 21.285], [9.976, 9.464, 21.472], [7.19, 9.592, 17.125], [3.484, 7.448, 19.476], [0.943, 2.469, 22.863], [7.482, 7.717, 23.236], [9.073, 0.443, 19.271], [5.04, 7.724, 23.3], [4.989, 1.803, 13.979], [5.623, 9.468, 15.88], [1.033, 9.625, 17.783], [9.036, 4.377, 19.49], [3.605, 4.22, 21.77], [6.194, 2.472, 22.868], [4.722, 9.469, 21.479], [6.745, 10.572, 14.596], [3.552, 2.897, 15.018], [4.089, 0.253, 15.076], [8.842, 7.92, 19.596], [9.407, 0.419, 15.725], [8.654, 2.499, 16.975], [-0.21, 7.718, 23.295], [4.667, 3.601, 16.524], [5.045, 0.72, 23.293], [8.857, 7.715, 21.768], [5.038, 4.22, 23.299], [7.406, 9.639, 19.165], [3.611, 0.722, 21.767], [2.23, 7.717, 23.238], [6.189, 5.97, 22.871], [4.726, 2.473, 21.478], [5.08, 2.269, 19.392], [4.718, 5.972, 21.484], [2.748, 0.552, 17.984], [2.199, 9.468, 21.282], [3.676, 6.59, 15.712], [6.882, 6.284, 16.022], [6.91, 2.107, 13.072], [0.942, 9.465, 22.863], [1.186, 1.765, 17.545], [7.451, 9.468, 21.283], [9.922, 0.97, 17.604], [-0.212, 4.216, 23.297], [8.862, 0.717, 21.765], [6.192, 9.469, 22.865], [3.533, 0.861, 19.691], [7.129, 7.94, 14.922], [0.938, 5.964, 22.867], [3.721, 4.13, 19.686], [2.72, 5.72, 19.147], [7.672, 1.029, 11.8], [8.616, 5.152, 12.177], [1.434, 3.431, 14.28], [2.263, 7.673, 16.594], [2.413, 5.482, 14.699], [4.762, 8.265, 18.488], [0.838, 8.366, 14.317], [9.092, 0.662, 12.982], [1.238, 6.644, 13.81], [9.218, 8.894, 14.969], [7.83, 5.299, 14.634], [8.047, 5.606, 17.468], [4.466, 8.178, 14.358], [6.349, 8.084, 12.87], [0.895, 6.696, 18.558], [2.683, 9.673, 13.778], [4.114, 0.51, 12.447], [7.932, 3.742, 18.146], [6.097, 3.605, 18.139], [-0.09, 5.438, 14.161]]}, "run_times": ["melt and quench of 2 cells with the learned potential PET-MAD, 64 runs (164 atoms): 2,057 to 6,006 s each on 4 vCPUs (AMD EPYC, Intel Xeon).", "r²SCAN relaxation in VASP, 128 runs (164 atoms): 803 to 10,857 s each on 16 vCPUs (AMD EPYC, Intel Xeon).", "HSE06 single point in VASP, 4 runs (164 atoms): 1,574 to 2,315 s each on 16 vCPUs (AMD EPYC, Intel Xeon)."]}